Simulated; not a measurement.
{"formula": "CaAs2O6", "space_group": "P6_3/mcm", "property": "refractive index and optical absorption", "method": {"name": "r²SCAN by independent particles, moved to HSE06's gap, without excitons, local fields, phonons or spin–orbit coupling", "program": "dft", "known_error": "In our tests on 54 crystals with direct gaps over 1.2 eV, it missed the refractive index measured below the gap by 3% on average, while Abbe numbers were about a quarter too high, and absorption near the edge was often only half the measured."}, "notes": ["The remaining notes are on the crystal's structure and ground state.", "The gap in r²SCAN is typically 20 to 30% too narrow, by our tests."], "structure": {"cell": {"a": 4.831, "c": 10.293}, "sites": [["Ca", "2a", 0, 0, 0.25], ["As", "4d", "1/3", "2/3", 0], ["O", "12k", 0.3762, 0, 0.1]], "relaxed_in": "r²SCAN", "starting_structure": "a guess, made by putting other elements into another crystal's structure, and relaxing or resizing it with learned potentials"}, "values": {"refractive_index_at_long_wavelengths": 1.8, "electronic_permittivity": 3.25, "refractive_index_at_589_nm": 1.82, "refractive_index_at_589_nm_by_polarisation": {"across c": 1.84, "along c": 1.79}, "birefringence_at_long_wavelengths": 0.049, "birefringence_at_589_nm": 0.052, "abbe_number": 58, "onset_of_direct_absorption_at_1_per_μm_eV": 6.12, "onset_above_band_gap_eV": 0.47, "onset_of_direct_absorption_at_10_per_μm_eV": 6.52, "direct_absorption_at_589_nm_per_μm": 0, "efficiency_of_an_ideal_solar_cell_0.5_μm_thick_by_direct_absorption_percent": 0.0}, "measured": ["Measured on CaAs2O6 (P-31m): refractive index 1.635 (at 589 nm, greatest principal value).", "Measured on CaAs2O6 (P-31m): refractive index 1.629 (at 589 nm, least principal value)."], "ground_state": {"method": "r²SCAN", "program": "dft", "energy_above_hull_meV_per_atom": 6, "magnetic_order": "none"}, "notes_on_the_results": {"notes": ["Every transition is moved up by 1.25 eV, which makes the least direct gap 5.95 eV, as in HSE06. The band gap in HSE06 is 5.65 eV, and without phonons nothing is absorbed between the two.", "The transition across r²SCAN's least direct gap, at Γ, is forbidden or nearly so: its Kane energy 2|p|²/m is under 0.01 eV. The first transition at that point whose mean Kane energy is 1 eV or more lies 0.23 eV higher.", "Some polarisation reaches 1 per μm at 6.02 eV, and at 6.15 eV all of them do, a spread of 0.13 eV. By axis, it is first reached at 6.15 eV across c and 6.02 eV along c.", "Up to 13 eV, the mean ε₂, smoothed by 0.1 eV, has peaks of 2.4 at 8.1 eV and 5.6 at 11.9 eV.", "The onsets share the error of HSE06's gap. In our tests on crystals other than halides to which it gave 4 to 6 eV, HSE06 missed 14 measured band gaps by 0.4 eV on average, nearly always too narrow, and 28 edges of absorption by as much, either way.", "The remaining notes are on the crystal's structure and ground state.", "The crystal lies 6 meV per atom above another structure of this formula, one from the Materials Project in space group P-31m."]}, "run_times": {"this_property": ["HSE06 single point with band energies (18 atoms, 32 k-points, bands at 2 k-points): 15 s on 16 vCPUs (AMD EPYC).", "r²SCAN single point with independent-particle optics (18 atoms, 108 k-points, 135 bands, k·p interpolation between the k-points): 48 s on 4 vCPUs (AMD EPYC).", "r²SCAN single point with independent-particle optics (18 atoms, 108 k-points, 1 k-point for the optics, 42 empty bands): 11 s on 4 vCPUs (AMD EPYC).", "Together these used 7.9 vCPU-minutes."]}}